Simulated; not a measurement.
{"formula": "RbSbS2", "space_group": "P-1", "property": "Seebeck coefficient against doping and temperature", "of": {"carriers": "holes"}, "method": {"name": "Boltzmann equation at a constant relaxation time, on r²SCAN's bands with spin–orbit coupling and without rVV10", "program": "The DFT code and BoltzTraP2 26.3.1", "known_error": "In our only tests with gaps over 1 eV in r²SCAN, on three oxides and TiCoSb, whose gaps reach 2.2 eV, it fell short of all 14 measured coefficients, typically by a third. Our checks add no k-points between the lines that a note describes, so a value can occasionally be off by several times what they show, above all where many bands cross near an edge, as in a supercell."}, "notes": ["Each mass is that of one parabolic band with as many holes and the same conductivity or Seebeck coefficient.", "The values without an axis are for grains of all orientations side by side. In so low a symmetry the axes are the conductivity's principal ones, which are found anew at each doping and temperature.", "While one sign of carrier conducts, the coefficient depends on how the relaxation time changes with energy, and not on its length. The second set of values has scattering in proportion to the density of states, which in doped crystals missed measurements by more, nearly always falling short, and sometimes had the wrong sign.", "Doping only moves the Fermi level in the static crystal's bands, which is crude at 10²¹ per cm³. Phonon drag and polarons are left out, and whether the crystal can be so doped or so heated isn't calculated.", "The remaining notes are on the crystal's structure and ground state.", "A measured crystal that otherwise matches it is reported with a distortion to a lower symmetry, which the calculated one lacks.", "The gap in r²SCAN+rVV10 is typically 20 to 30% too narrow, by our tests."], "caution": "Some of these results are doubtful; see the notes after them.", "structure": {"cell": {"a": 6.449, "b": 6.466, "c": 12.098, "alpha": 101.12, "beta": 99.45, "gamma": 103.98}, "sites": [["Rb", "2i", 0.1703, 0.436, 0.3467], ["Rb", "2i", 0.2116, 0.8905, 0.078], ["Sb", "2i", 0.2848, 0.9875, 0.5871], ["Sb", "2i", 0.3054, 0.4164, 0.8462], ["S", "2i", 0.2614, 0.0236, 0.8179], ["S", "2i", 0.2918, 0.3752, 0.6239], ["S", "2i", 0.3053, 0.4224, 0.0921], ["S", "2i", 0.328, 0.983, 0.3666]], "relaxed_in": "r²SCAN+rVV10", "starting_structure": "a measured one from the Crystallography Open Database"}, "values": {"net_doping_per_cm3": [1e+18, 1e+19, 1e+20, 1e+21], "seebeck_coefficient_microvolt_per_K": {"300 K": [707, 509, 313, 124], "600 K": [773, 574, 376, 180], "900 K": [814, 616, 418, 222]}, "seebeck_coefficient_with_scattering_by_density_of_states_microvolt_per_K": {"300 K": [648, 450, 256, 86], "600 K": [744, 546, 349, 164], "900 K": [809, 611, 413, 226]}, "seebeck_coefficient_by_axis_microvolt_per_K": {"best conducting": {"300 K": [717, 518, 321, 125], "600 K": [773, 574, 376, 178], "900 K": [816, 618, 420, 224]}, "second": {"300 K": [672, 474, 277, 93], "600 K": [803, 605, 408, 215], "900 K": [835, 637, 438, 239]}, "third": {"300 K": [720, 522, 328, 155], "600 K": [740, 541, 343, 145], "900 K": [774, 575, 377, 180]}}, "conductivity_over_relaxation_time_1e18_per_ohm_m_s": {"300 K": [0.0056, 0.056, 0.56, 4.9], "600 K": [0.004, 0.04, 0.39, 3.5], "900 K": [0.0032, 0.032, 0.31, 2.9]}, "conductivity_over_relaxation_time_by_axis_1e18_per_ohm_m_s": {"best conducting": {"300 K": [0.011, 0.11, 1.1, 10], "600 K": [0.0079, 0.079, 0.78, 7.0], "900 K": [0.0063, 0.063, 0.62, 5.8]}, "second": {"300 K": [0.0036, 0.036, 0.35, 2.5], "600 K": [0.0021, 0.021, 0.21, 2.0], "900 K": [0.0019, 0.019, 0.19, 1.8]}, "third": {"300 K": [0.0024, 0.024, 0.23, 2.2], "600 K": [0.0019, 0.019, 0.19, 1.5], "900 K": [0.0013, 0.013, 0.13, 1.1]}}, "fermi_level_below_the_valence_band_top_eV": {"300 K": [-0.15, -0.09, -0.03, 0.05], "600 K": [-0.36, -0.24, -0.12, 0.01], "900 K": [-0.59, -0.41, -0.23, -0.04]}, "conductivity_mass_in_electron_masses": {"300 K": [5.0, 5.0, 5.1, 5.8], "600 K": [7.1, 7.1, 7.2, 8.0], "900 K": [8.9, 8.9, 9.0, 9.7]}, "seebeck_mass_in_electron_masses": {"300 K": [5.2, 5.2, 5.2, 4.7], "600 K": [4.3, 4.3, 4.3, 4.0], "900 K": [4.0, 4.0, 4.0, 3.9]}, "highest_power_factor_over_relaxation_time_1e10_W_per_m_K2_s": {"300 K": 8.5, "600 K": 11, "900 K": 14}, "doping_at_that_power_factor_per_cm3": {"300 K": 5e+20, "600 K": 9e+20, "900 K": 1e+21}, "seebeck_coefficient_at_that_power_factor_microvolt_per_K": {"300 K": 173, "600 K": 187, "900 K": 222}, "gap_of_these_bands_eV": 2.16}, "ground_state": {"method": "r²SCAN+rVV10", "program": "dft", "energy_above_hull_meV_per_atom": 0, "magnetic_order": "none"}, "notes_on_the_results": {"notes": ["The bands have a gap of 2.16 eV, against a gap of 2.18 eV without spin–orbit coupling.", "Within 0.3 eV of their top, the valence bands have maxima at the zone-boundary point k = (0.5, 0, 0) (one valley), at a point near k = (0.5, −0.3, 0.08) (2 valleys, 0.12 eV lower) and at a point near k = (−0.55, 0.38, 0.11) (one valley, 0.20 eV lower). Here k is in the reciprocal axes of the conventional cell. Valleys with a barrier of under 15 meV between them count as one. Where two bands cross, the interpolation can make the crossing look like a valley.", "The sums count the calculated bands' states within 1.2 eV of the band edges, with BoltzTraP2's limit on the Fermi function's argument (fd._FD_XMAX) set to 60. For the second set, our script finds the mean squared velocity at each energy in bins of 0.005 meV, on up to eight randomly shifted k-meshes.", "BoltzTraP2 interpolated the bands from 2,292 k-points that symmetry leaves distinct, and misses further points near the edges by about 1 meV. The crystal's lattice planes lie up to 11.6 Å apart, so each k-point near a band edge was put on a line of 16 across the zone, at right angles to those planes. As a check, the sums were repeated with lines of half as many, and with a Fourier series that is smoother from one line to the next, each time with other random shifts. That changes the given tables of Seebeck coefficients and conductivities by 3% or less, with a coefficient's size taken as at least 86 μV/K and at most 500.", "The highest power factor is sought among the dopings of 10¹⁷ to 10²¹ per cm³ that give the coefficient the carriers' own sign, and leave the Fermi level within 0.5 eV of the gap. At 900 K it is still rising at one of those limits.", "The remaining notes are on the crystal's structure and ground state.", "The crystal's relaxation began in space group P1 with 16 atoms in the primitive cell, and ended within 0.03 Å of the higher symmetry of space group P-1.", "Only estimates put some other structures of this formula higher, so one may still be lower. They rest partly on a stored DFT result in the DFT code's r²SCAN, shifted by a fit to the scale of the DFT code's r²SCAN+rVV10, and partly on a structure that a learned potential relaxed, and DFT didn't."]}, "run_times": {"this_property": ["r²SCAN single point (16 atoms, 24 k-points): 19 s on 4 vCPUs (AMD EPYC).", "r²SCAN single point (16 atoms, 100 k-points): 20 s on 16 vCPUs (AMD EPYC).", "r²SCAN single point with band energies, 3 runs (16 atoms, 24 k-points): from 9 s (bands at 15 k-points) to 21 s (bands at 109 k-points) on 16 vCPUs (AMD EPYC), summing to 49 s.", "r²SCAN+SOC single point with band energies, 5 runs (16 atoms, 24 k-points): from 73 s (bands at 51 k-points) to 4.7 min (bands at 151 k-points) on 16 vCPUs (Intel Xeon), summing to 16 min.", "r²SCAN+SOC single point with band energies, 7 runs (16 atoms, 24 k-points): from 4.2 min (bands at 247 k-points) to 14 min (bands at 246 k-points) on 16 vCPUs (Intel Xeon), summing to 63 min.", "BoltzTraP2, band interpolation and Boltzmann transport, 3 runs (16 atoms, 17 bands): from 18 s (1,148 irreducible k-points) to 51 s (2,292 irreducible k-points) on 4 vCPUs (AMD EPYC), summing to 1.8 min.", "BoltzTraP2, band interpolation and search for valleys (16 atoms, 17 bands, 575 irreducible k-points): 4 s on 4 vCPUs (AMD EPYC).", "Together these used 22 vCPU-hours."]}}